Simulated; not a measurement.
{"formula": "CsRuInH6", "space_group": "P312", "property": "band gap", "method": {"name": "HSE06, without phonons or spin–orbit coupling, but for the values that name the coupling", "program": "dft", "known_error": "In our tests on 13 compounds of Ru, Rh or Os without moments, to which it gave under 2.3 eV, HSE06's gap was always wider than the measured one, by 0.35 eV on average."}, "notes": ["If this gap lies between the filled and the empty d levels of Ru, excitations within that shell can absorb light far below it.", "HSE06's band edges were sought on its k-mesh, at points where the ground state's bands lie at or near their edges, and where its own levels pointed to a narrower gap. So a place that symmetry doesn't fix is usually taken from those bands, and is only rough.", "The change that spin–orbit coupling makes to the gap is from HSE06 made self-consistent with it.", "Coordinates of k are in the reciprocal axes of the conventional cell."], "structure": {"cell": {"a": 4.726, "c": 6.773}, "sites": [["Cs", "1a", 0, 0, 0], ["Ru", "1d", "1/3", "2/3", 0.5], ["In", "1f", "2/3", "1/3", 0.5], ["H", "6l", 0.0839, 0.3759, 0.3407]], "relaxed_in": "r²SCAN", "starting_structure": "a calculated one from the Alexandria database"}, "values": {"band_gap_eV": 3.34, "gap_type": "indirect, but nearly direct", "valence_top_at": "near k = (0.67, −0.33, 0.17)", "conduction_bottom_at": "near k = (0.33, 0.33, 0.33)", "least_direct_gap_eV": 3.35, "least_direct_gap_at": "near k = (0.33, 0.33, 0.33)", "band_gap_with_spin_orbit_eV": 3.2, "least_direct_gap_with_spin_orbit_eV": 3.22}, "ground_state": {"method": "r²SCAN", "program": "dft", "energy_above_hull_meV_per_atom": 12, "band_gap_eV": 2.46, "magnetic_order": "none"}, "run_times": {"this_property": ["HSE06 single point with band energies (9 atoms, 81 k-points, bands at 6 k-points): 8 s on 16 vCPUs (AMD EPYC).", "r²SCAN+SOC single point with band energies (9 atoms, 48 k-points, with a search for the band edges over many further k-points): 6 s on 16 vCPUs (Intel Xeon).", "HSE06+SOC single point with band energies (9 atoms, 81 k-points, bands at 1 k-point): 2.1 min on 16 vCPUs (Intel Xeon).", "Together these used 37 vCPU-minutes."]}}